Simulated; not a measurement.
{"formula": "PdPt2", "space_group": "I4/mmm", "property": "barrier to an atom's migration", "of": {"atom": "Pt", "mechanism": "vacancy", "path": "the easiest"}, "method": {"name": "a search for hops in the learned potential PET-OMat, which gave no path to be calculated in r²SCAN", "program": "UPET 0.3.1 and ASE 3.30", "known_error": "For vacancies in eight pure metals in our tests, plain r²SCAN missed measured barriers by 0.12 eV on average."}, "notes": ["Within one search, any second potential only recalculates the energies, with no atom moved, and its figures aren't given here.", "The values leave out spin–orbit coupling.", "The remaining notes are on the crystal's structure and ground state.", "Another structure of this formula, one from our own calculations in space group P-1, lies 12 meV per atom below the crystal."], "caution": "Some of these results are doubtful; see the notes after them.", "structure": {"cell": {"a": 2.773, "c": 11.834}, "sites": [["Pd", "2a", 0, 0, 0], ["Pt", "4e", 0, 0, 0.3337]], "relaxed_in": "r²SCAN", "starting_structure": "a calculated one from the Alexandria database"}, "values": {"barrier_eV": null}, "ground_state": {"method": "r²SCAN", "program": "dft", "energy_above_hull_meV_per_atom": 14, "magnetic_order": "ferromagnetic"}, "notes_on_the_results": {"notes": ["No barrier is given, since in the learned potential PET-OMat an atom of Pd leaves its own site and fills the vacancy, which is then no longer one of Pt.", "The search ran in the learned potential PET-OMat, in a supercell of 96 atoms that repeats every 11.1 Å, with the crystal's lattice held. The vacancy and its saddles were then relaxed again in a cell of 192 atoms (15.7 Å), whose energies are given.", "The vacancy can rest in several forms. The lowest turned up only along one of the paths, and is split, with one Pt between two empty sites that lie 5.56 Å apart (that Pt has 6 Pt at 2.70 to 2.79 Å and 5 Pd at 2.72 to 2.84 Å, and 1 atom of Pd has moved 2.8 Å). Another, which is 0.12 eV higher, is on a single site.", "Energies are counted from the vacancy's lowest form. The lowest hops are one of 2.79 Å, with its saddle at 1.32 eV; one of 2.77 Å along a, at 1.36 eV; one of 3.92 Å along ⟨110⟩, at 4.13 eV; one of 3.94 Å along c, at 4.72 eV. Of 6 candidate hops, 5 were followed to a saddle, and 1 of those proved to be several hops in a row. The search dropped 1 of the 6 beforehand, for lying over about 5 eV halfway or for sliding to another resting place.", "As the potential relaxes them, without DFT, the hops that it followed to a saddle cross the crystal in the ab plane at 1.32 eV, which fails a check and may be far off. That figure doesn't count as a value. Every barrier, place, length and energy here, but the perfect crystal's, comes from structures that the learned potential relaxed and DFT didn't.", "The remaining notes are on the crystal's structure and ground state.", "DFT often gives a metal weak moments that the real one lacks, so this one's may not be real.", "The moments vanish in a run with spin–orbit coupling, so the magnetic order that is given may exist only without it."]}, "run_times": {"this_property": ["The learned potential PET-OMat, relaxations and nudged elastic bands for a vacancy's hops, then single points of the smaller cell in MACE-MPA-0 (95 atoms, at least 5 paths, minima and saddles relaxed again with 191 atoms): 18 min on 16 vCPUs (AMD EPYC)."]}}